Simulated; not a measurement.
{"series": "Wet etching by HCl, with 3 further water molecules: M(OH)F(H₂O)–OM(OH)₂(H₂O)", "what_changes": "the element M", "about": "These values are gathered from the members' own records, and the series may have further members that aren't given here. A pair of members is compared in the methods that have both. The methods disagree on it if two put it in opposite orders, each by more than any stated margin, and it's otherwise too close to tell if one is within that margin. Signs are counted likewise. A percentage is null where the mean size is within the margin. Agreement between methods doesn't show that they're right.", "quantities": [{"quantity": "the free-energy barrier at 25 °C, in kJ/mol, as the largest rise from the separate reactants, their complex or an intermediate", "methods_and_checks": ["Each cluster is a free molecule, whose name gives the bond that breaks after a dash, or as atoms 1 and 2 of its SMILES, and one step's rate isn't a film's etch rate. The functionals' values are def2-TZVPD single points by PySCF 2.15.1, in SMD water unless another continuum is named, on B3LYP-D4's structures, which a learned potential proposed, and with B3LYP-D4's vibrations. Any CCSD(T) is Psi4 1.11's DLPNO, with MP2's correction to the basis limit and ωB97M-V's solvation. The separate reactants are the cluster alone, and the etchant with its waters, each at 1 mol/L but for water, which is pure. Every method's barrier is along the path whose top is the lowest found by ωB97M-V, though it may start from a minimum beside that path, and every method's highest free energy is on that same path, which needn't be the lowest by the other methods. These calculations missed their check against measurements. ωB97M-V's barriers are 13 kJ/mol (17%) off on average for molecules in water, and order 49 of 53 clearly different pairs rightly, but its differences are about as far off as the measured ones are large. Against films' etch rates it's 27 kJ/mol (30%) off for Si, Ge and their compounds, and 44 (54%) too low for metals' oxides. It orders only 24 of 35 clear pairs of films rightly, and wrongly makes nitride faster than silica in dilute HF, and Ge slower than Si in H₂O₂.", "A metal starts with at most four neighbours here, fewer than it has in many solids, and so may react far more easily than its film. Its levels include its uptake of water, which is taken to be fast, so they aren't like for like with a nonmetal's. It can take up only the case's own few waters, which it shares with any second metal, so it may still have too few.", "The etchant's parts start together, and the cost of bringing them together from a dilute bath is left out."], "members": [{"member": "Al(OH)F(H₂O)–OAl(OH)₂(H₂O)", "note": "Binding first. Its zero leaves out the coming together of Cl⁻ and H₃O⁺ from a dilute bath, whose free energy is +22 kJ/mol by ωB97M-V at 1 mol/L, from three waters round each. The cluster's form has OH(Al) and OH(Al)(Al) in place of the named form's O(Al)(Al) and OH₂(Al), since none was found that is clearly lower by ωB97M-V.", "ωB97M-V": 63.0, "PBE0-D3(BJ)": 67.8, "r²SCAN-D4": 66.4, "LC-ωPBE-D3(BJ)": 62.5, "ωB97M-V in C-PCM": 63.1}, {"member": "Ga(OH)F(H₂O)–OGa(OH)₂(H₂O)", "note": "Binding first. Its zero leaves out the coming together of Cl⁻ and H₃O⁺ from a dilute bath, whose free energy is +22 kJ/mol by ωB97M-V at 1 mol/L, from three waters round each. The cluster's form has OH(Ga) and OH(Ga)(Ga) in place of the named form's O(Ga)(Ga) and OH₂(Ga), since none was found that is clearly lower by ωB97M-V.", "ωB97M-V": 42.4, "PBE0-D3(BJ)": 46.5, "r²SCAN-D4": 39.1, "LC-ωPBE-D3(BJ)": 47.1, "ωB97M-V in C-PCM": 51.4}, {"member": "In(OH)F(H₂O)–OIn(OH)₂(H₂O)", "note": "Binding first. Its zero leaves out the coming together of Cl⁻ and H₃O⁺ from a dilute bath, whose free energy is +22 kJ/mol by ωB97M-V at 1 mol/L, from three waters round each. The cluster's form has OH(In) and OH(In)(In) in place of the named form's O(In)(In) and OH₂(In), since none was found that is clearly lower by ωB97M-V.", "ωB97M-V": 39.8, "PBE0-D3(BJ)": 32.4, "r²SCAN-D4": 34.9, "LC-ωPBE-D3(BJ)": 36.6, "ωB97M-V in C-PCM": 44.1}, {"member": "Sc(OH)F(H₂O)–OSc(OH)₂(H₂O)", "note": "Binding first. Its zero leaves out the coming together of Cl⁻ and H₃O⁺ from a dilute bath, whose free energy is +22 kJ/mol by ωB97M-V at 1 mol/L, from three waters round each. The cluster's form has OH(Sc) and OH(Sc)(Sc) in place of the named form's O(Sc)(Sc) and OH₂(Sc), since none was found that is clearly lower by ωB97M-V.", "ωB97M-V": 56.0, "PBE0-D3(BJ)": 45.3, "r²SCAN-D4": 46.8, "LC-ωPBE-D3(BJ)": 50.9, "ωB97M-V in C-PCM": 58.1}, {"member": "Y(OH)F(H₂O)–OY(OH)₂(H₂O)", "note": "Binding first. Its zero leaves out the coming together of Cl⁻ and H₃O⁺ from a dilute bath, whose free energy is +22 kJ/mol by ωB97M-V at 1 mol/L, from three waters round each. The cluster's form has OH(Y) and OH(Y)(Y) in place of the named form's O(Y)(Y) and OH₂(Y), since none was found that is clearly lower by ωB97M-V.", "ωB97M-V": 50.0, "PBE0-D3(BJ)": 46.4, "r²SCAN-D4": 41.6, "LC-ωPBE-D3(BJ)": 45.4, "ωB97M-V in C-PCM": 71.5}], "agreement": {"margin": 4.0, "all methods": {"on_each_member's_sign": {"agree": 5, "disagree": 0}, "on_each_pair's_order": {"agree": 5, "disagree": 2, "too_close_to_tell": 3}}, "PBE0-D3(BJ) against ωB97M-V": {"on_each_member's_sign": {"agree": 5, "disagree": 0}, "on_each_pair's_order": {"agree": 6, "disagree": 0, "too_close_to_tell": 4}, "mean_difference": -2.56, "mean_absolute_difference_as_percent_of_the_mean_size": 12.2, "mean_absolute_difference_in_changes_between_members_as_percent_of_their_mean_size": 70.8}, "r²SCAN-D4 against ωB97M-V": {"on_each_member's_sign": {"agree": 5, "disagree": 0}, "on_each_pair's_order": {"agree": 8, "disagree": 0, "too_close_to_tell": 2}, "mean_difference": -4.48, "mean_absolute_difference_as_percent_of_the_mean_size": 11.6, "mean_absolute_difference_in_changes_between_members_as_percent_of_their_mean_size": 50.5}, "LC-ωPBE-D3(BJ) against ωB97M-V": {"on_each_member's_sign": {"agree": 5, "disagree": 0}, "on_each_pair's_order": {"agree": 7, "disagree": 0, "too_close_to_tell": 3}, "mean_difference": -1.74, "mean_absolute_difference_as_percent_of_the_mean_size": 7.2, "mean_absolute_difference_in_changes_between_members_as_percent_of_their_mean_size": 39.5}, "ωB97M-V in C-PCM against ωB97M-V": {"on_each_member's_sign": {"agree": 5, "disagree": 0}, "on_each_pair's_order": {"agree": 7, "disagree": 2, "too_close_to_tell": 1}, "mean_difference": 7.4, "mean_absolute_difference_as_percent_of_the_mean_size": 14.7, "mean_absolute_difference_in_changes_between_members_as_percent_of_their_mean_size": 82.8}}}, {"quantity": "the path's highest free energy above the separate reactants at 25 °C, in kJ/mol", "methods_and_checks": ["Each cluster is a free molecule, whose name gives the bond that breaks after a dash, or as atoms 1 and 2 of its SMILES, and one step's rate isn't a film's etch rate. The functionals' values are def2-TZVPD single points by PySCF 2.15.1, in SMD water unless another continuum is named, on B3LYP-D4's structures, which a learned potential proposed, and with B3LYP-D4's vibrations. Any CCSD(T) is Psi4 1.11's DLPNO, with MP2's correction to the basis limit and ωB97M-V's solvation. The separate reactants are the cluster alone, and the etchant with its waters, each at 1 mol/L but for water, which is pure. Every method's barrier is along the path whose top is the lowest found by ωB97M-V, though it may start from a minimum beside that path, and every method's highest free energy is on that same path, which needn't be the lowest by the other methods. These calculations missed their check against measurements. ωB97M-V's barriers are 13 kJ/mol (17%) off on average for molecules in water, and order 49 of 53 clearly different pairs rightly, but its differences are about as far off as the measured ones are large. Against films' etch rates it's 27 kJ/mol (30%) off for Si, Ge and their compounds, and 44 (54%) too low for metals' oxides. It orders only 24 of 35 clear pairs of films rightly, and wrongly makes nitride faster than silica in dilute HF, and Ge slower than Si in H₂O₂.", "A metal starts with at most four neighbours here, fewer than it has in many solids, and so may react far more easily than its film. Its levels include its uptake of water, which is taken to be fast, so they aren't like for like with a nonmetal's. It can take up only the case's own few waters, which it shares with any second metal, so it may still have too few.", "The etchant's parts start together, and the cost of bringing them together from a dilute bath is left out."], "members": [{"member": "Al(OH)F(H₂O)–OAl(OH)₂(H₂O)", "ωB97M-V": -6.5, "PBE0-D3(BJ)": 9.6, "r²SCAN-D4": -1.1, "LC-ωPBE-D3(BJ)": -2.6, "ωB97M-V in C-PCM": -24.0}, {"member": "Ga(OH)F(H₂O)–OGa(OH)₂(H₂O)", "ωB97M-V": -20.0, "PBE0-D3(BJ)": -2.7, "r²SCAN-D4": -23.7, "LC-ωPBE-D3(BJ)": -5.4, "ωB97M-V in C-PCM": -33.5}, {"member": "In(OH)F(H₂O)–OIn(OH)₂(H₂O)", "ωB97M-V": -87.2, "PBE0-D3(BJ)": -62.1, "r²SCAN-D4": -85.1, "LC-ωPBE-D3(BJ)": -74.7, "ωB97M-V in C-PCM": -119.7}, {"member": "Sc(OH)F(H₂O)–OSc(OH)₂(H₂O)", "ωB97M-V": -91.7, "PBE0-D3(BJ)": -68.4, "r²SCAN-D4": -83.5, "LC-ωPBE-D3(BJ)": -82.2, "ωB97M-V in C-PCM": -126.8}, {"member": "Y(OH)F(H₂O)–OY(OH)₂(H₂O)", "ωB97M-V": -101.6, "PBE0-D3(BJ)": -78.4, "r²SCAN-D4": -94.7, "LC-ωPBE-D3(BJ)": -93.0, "ωB97M-V in C-PCM": -148.2}], "agreement": {"margin": 4.0, "all methods": {"on_each_member's_sign": {"agree": 3, "disagree": 1, "too_close_to_tell": 1}, "on_each_pair's_order": {"agree": 8, "disagree": 0, "too_close_to_tell": 2}}, "PBE0-D3(BJ) against ωB97M-V": {"on_each_member's_sign": {"agree": 3, "disagree": 1, "too_close_to_tell": 1}, "on_each_pair's_order": {"agree": 10, "disagree": 0}, "mean_difference": 21.0, "mean_absolute_difference_as_percent_of_the_mean_size": 34.2, "mean_absolute_difference_in_changes_between_members_as_percent_of_their_mean_size": 9.2}, "r²SCAN-D4 against ωB97M-V": {"on_each_member's_sign": {"agree": 4, "disagree": 0, "too_close_to_tell": 1}, "on_each_pair's_order": {"agree": 9, "disagree": 0, "too_close_to_tell": 1}, "mean_difference": 3.78, "mean_absolute_difference_as_percent_of_the_mean_size": 8.6, "mean_absolute_difference_in_changes_between_members_as_percent_of_their_mean_size": 10.9}, "LC-ωPBE-D3(BJ) against ωB97M-V": {"on_each_member's_sign": {"agree": 4, "disagree": 0, "too_close_to_tell": 1}, "on_each_pair's_order": {"agree": 9, "disagree": 0, "too_close_to_tell": 1}, "mean_difference": 9.82, "mean_absolute_difference_as_percent_of_the_mean_size": 16.0, "mean_absolute_difference_in_changes_between_members_as_percent_of_their_mean_size": 9.7}, "ωB97M-V in C-PCM against ωB97M-V": {"on_each_member's_sign": {"agree": 5, "disagree": 0}, "on_each_pair's_order": {"agree": 10, "disagree": 0}, "mean_difference": -29.0, "mean_absolute_difference_as_percent_of_the_mean_size": 47.3, "mean_absolute_difference_in_changes_between_members_as_percent_of_their_mean_size": 32.0}}}, {"quantity": "the free energy of the whole reaction with the neutral reagent, between separate molecules with no explicit water at 25 °C, in kJ/mol", "methods_and_checks": ["Each cluster is a free molecule, whose name gives the bond that breaks after a dash, or as atoms 1 and 2 of its SMILES, and one step's rate isn't a film's etch rate. The functionals' values are def2-TZVPD single points by PySCF 2.15.1, in SMD water unless another continuum is named, on B3LYP-D4's structures, which a learned potential proposed, and with B3LYP-D4's vibrations. Any CCSD(T) is Psi4 1.11's DLPNO, with MP2's correction to the basis limit and ωB97M-V's solvation. The separate reactants are the cluster alone, and the etchant with its waters, each at 1 mol/L but for water, which is pure.", "Against eight measured equilibria, ωB97M-V's net reactions are 28 kJ/mol (109%) too favourable for the four in which HF replaces a borate's OH, and 6 (47%) off on average for the rest."], "members": [{"member": "Al(OH)F(H₂O)–OAl(OH)₂(H₂O)", "note": "The form of [OH][Al]([OH])(<-[OH2])[O][Al]([OH])(<-[OH2])[F] that is used has OH(Al) and OH(Al)(Al) in place of the named form's O(Al)(Al) and OH₂(Al), since none was found that is clearly lower by ωB97M-V.", "ωB97M-V": 1.3, "PBE0-D3(BJ)": 4.4, "r²SCAN-D4": 7.7, "LC-ωPBE-D3(BJ)": 4.1, "CCSD(T)": -0.1, "ωB97M-V in C-PCM": 15.3}, {"member": "Ga(OH)F(H₂O)–OGa(OH)₂(H₂O)", "note": "The form of [OH][Ga]([OH])(<-[OH2])[O][Ga]([OH])(<-[OH2])[F] that is used has OH(Ga) and OH(Ga)(Ga) in place of the named form's O(Ga)(Ga) and OH₂(Ga), since none was found that is clearly lower by ωB97M-V.", "ωB97M-V": -27.0, "PBE0-D3(BJ)": -25.1, "r²SCAN-D4": -21.8, "LC-ωPBE-D3(BJ)": -22.0, "CCSD(T)": -28.9, "ωB97M-V in C-PCM": -15.5}, {"member": "In(OH)F(H₂O)–OIn(OH)₂(H₂O)", "note": "The form of [OH][In]([OH])(<-[OH2])[O][In]([OH])(<-[OH2])[F] that is used has OH(In) and OH(In)(In) in place of the named form's O(In)(In) and OH₂(In), since none was found that is clearly lower by ωB97M-V.", "ωB97M-V": -49.9, "PBE0-D3(BJ)": -49.9, "r²SCAN-D4": -43.6, "LC-ωPBE-D3(BJ)": -46.8, "CCSD(T)": -50.2, "ωB97M-V in C-PCM": -44.5}, {"member": "Sc(OH)F(H₂O)–OSc(OH)₂(H₂O)", "note": "The form of [OH][Sc]([OH])(<-[OH2])[O][Sc]([OH])(<-[OH2])[F] that is used has OH(Sc) and OH(Sc)(Sc) in place of the named form's O(Sc)(Sc) and OH₂(Sc), since none was found that is clearly lower by ωB97M-V.", "ωB97M-V": -28.0, "PBE0-D3(BJ)": -24.7, "r²SCAN-D4": -25.3, "LC-ωPBE-D3(BJ)": -22.6, "CCSD(T)": -27.5, "ωB97M-V in C-PCM": -18.3}, {"member": "Y(OH)F(H₂O)–OY(OH)₂(H₂O)", "note": "The form of [OH][Y]([OH])(<-[OH2])[O][Y]([OH])(<-[OH2])[F] that is used has OH(Y) and OH(Y)(Y) in place of the named form's O(Y)(Y) and OH₂(Y), since none was found that is clearly lower by ωB97M-V.", "ωB97M-V": -37.7, "PBE0-D3(BJ)": -34.1, "r²SCAN-D4": -33.6, "LC-ωPBE-D3(BJ)": -32.4, "CCSD(T)": -38.6, "ωB97M-V in C-PCM": -26.6}], "agreement": {"margin": 4.0, "all methods": {"on_each_member's_sign": {"agree": 4, "disagree": 0, "too_close_to_tell": 1}, "on_each_pair's_order": {"agree": 9, "disagree": 0, "too_close_to_tell": 1}}, "PBE0-D3(BJ) against ωB97M-V": {"on_each_member's_sign": {"agree": 4, "disagree": 0, "too_close_to_tell": 1}, "on_each_pair's_order": {"agree": 9, "disagree": 0, "too_close_to_tell": 1}, "mean_difference": 2.38, "mean_absolute_difference_as_percent_of_the_mean_size": 8.3, "mean_absolute_difference_in_changes_between_members_as_percent_of_their_mean_size": 7.6}, "r²SCAN-D4 against ωB97M-V": {"on_each_member's_sign": {"agree": 4, "disagree": 0, "too_close_to_tell": 1}, "on_each_pair's_order": {"agree": 9, "disagree": 0, "too_close_to_tell": 1}, "mean_difference": 4.94, "mean_absolute_difference_as_percent_of_the_mean_size": 17.2, "mean_absolute_difference_in_changes_between_members_as_percent_of_their_mean_size": 8.5}, "LC-ωPBE-D3(BJ) against ωB97M-V": {"on_each_member's_sign": {"agree": 4, "disagree": 0, "too_close_to_tell": 1}, "on_each_pair's_order": {"agree": 9, "disagree": 0, "too_close_to_tell": 1}, "mean_difference": 4.32, "mean_absolute_difference_as_percent_of_the_mean_size": 15.0, "mean_absolute_difference_in_changes_between_members_as_percent_of_their_mean_size": 6.5}, "CCSD(T) against ωB97M-V": {"on_each_member's_sign": {"agree": 4, "disagree": 0, "too_close_to_tell": 1}, "on_each_pair's_order": {"agree": 9, "disagree": 0, "too_close_to_tell": 1}, "mean_difference": -0.8, "mean_absolute_difference_as_percent_of_the_mean_size": 3.5, "mean_absolute_difference_in_changes_between_members_as_percent_of_their_mean_size": 5.2}, "ωB97M-V in C-PCM against ωB97M-V": {"on_each_member's_sign": {"agree": 4, "disagree": 0, "too_close_to_tell": 1}, "on_each_pair's_order": {"agree": 9, "disagree": 0, "too_close_to_tell": 1}, "mean_difference": 10.3, "mean_absolute_difference_as_percent_of_the_mean_size": 35.9, "mean_absolute_difference_in_changes_between_members_as_percent_of_their_mean_size": 16.8}}}]}